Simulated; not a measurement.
{"formula": "Ta4CuGa", "space_group": "I422", "property": "relaxed structure and formation energy", "method": {"name": "r²SCAN", "program": "dft", "known_error": "On alloys and other crystals with few anions or none in our tests, it missed measured formation enthalpies by 0.05 eV per atom and volumes by 1.5% on average. Its competing phases and elements may have used any of our builds. Put on one zero, their energies agreed within 0.13 meV per atom in nine of ten, but about one magnetic run in fifty ended in another state."}, "notes": ["A learned potential took the relaxation's first steps, and DFT finished it. No distortion of lower symmetry was looked for, except any that an order of spins or orbitals brings, so the crystal may be unstable against one.", "The values with spin–orbit coupling rest on a further run, with no atom moved. All the others leave it out.", "The hull is built from a list of measured and predicted phases of these elements, in the same method. Most of those were relaxed by a learned potential and then loosely by DFT, which in a few left the potential's cell as it was.", "In our tests the cohesive energies of 22 transition metals missed by 0.4 eV per atom on average, and a compound carries its elements' errors in proportion.", "The states at the Fermi level are averaged over about 0.1 eV.", "The formation energy is relative to bcc Ta, fcc Cu and α-Ga.", "Our list of phases has no other structure of this formula, so none was compared."], "values": {"formation_energy_eV_per_atom": -0.154, "energy_above_hull_meV_per_atom": 3, "cohesive_energy_eV_per_atom": 6.58, "band_gap_eV": 0.0, "states_at_fermi_level_per_eV_per_atom": 0.55, "unenhanced_sommerfeld_coefficient_mJ_per_K2_per_mol_of_atoms": 1.3, "density_g_per_cm3": 14.52, "volume_Å3_per_atom": 16.33, "magnetic_order": "none", "formation_energy_with_spin_orbit_eV_per_atom": -0.159, "band_gap_with_spin_orbit_eV": 0.0, "states_at_fermi_level_with_spin_orbit_per_eV_per_atom": 0.55, "dimensions_of_bonding": 3, "is_polar": false, "nearest_neighbours_Å": {"Cu–Ga": 2.51, "Ta–Cu": 2.67}, "neighbours": {"Ta": "2 Cu at 2.67 Å, 2 Ga at 2.67 Å and 11 Ta at 2.76 to 3.34 Å", "Cu": "2 Ga at 2.51 Å and 8 Ta at 2.67 Å", "Ga": "2 Cu at 2.51 Å and 8 Ta at 2.67 Å"}, "lowest_mixture_of_other_formulas": [{"formula": "Ta2Ga", "space_group": "I4/mcm", "share_of_atoms": 0.5, "formation_energy_eV_per_atom": -0.308, "structure_is_from": "OQMD"}, {"formula": "Ta", "space_group": "P-42_1m", "share_of_atoms": 0.333, "formation_energy_eV_per_atom": -0.01, "lies_below_the_elements_reference": true, "structure_is_from": "the Materials Project"}, {"formula": "Cu", "share_of_atoms": 0.167}], "energy_above_that_mixture_meV_per_atom": 3}, "structure": {"cell": {"a": 6.252, "c": 5.013}, "sites": [["Ta", "8j", 0.3441, 0.8441, 0.25], ["Cu", "2a", 0, 0, 0], ["Ga", "2b", 0, 0, 0.5]], "relaxed_in": "r²SCAN", "before_relaxation": {"source": "a guess, made by putting other elements into another crystal's structure, and relaxing or resizing it with learned potentials", "space_group": "I422", "cell": {"a": 6.311, "c": 4.929}, "sites": [["Ta", "8j", 0.346, 0.846, 0.25], ["Cu", "2a", 0, 0, 0], ["Ga", "2b", 0, 0, 0.5]]}}, "notes_on_the_results": {"notes": ["The relaxed crystal is itself among the listed phases, one built by analogy with a form of Zr₄CuGa.", "No lower state came from starting with parallel spins."]}, "run_times": {"relaxation_and_ground_state": ["The learned potential PET-MAD, first guess at the structure, which DFT may not use (6 atoms): 15 s on 4 vCPUs (AMD EPYC).", "r²SCAN single point, 5 runs (6 atoms): from 8 s (96 k-points, spin-polarised) to 15 s (864 k-points) on 4 vCPUs (AMD EPYC), summing to 54 s.", "r²SCAN relaxation (6 atoms, 360 k-points, 6 steps): 16 s on 4 vCPUs (AMD EPYC).", "r²SCAN single point with band energies (6 atoms, 8×8×8 k-mesh, bands at 216 k-points): 21 s on 4 vCPUs (AMD EPYC).", "r²SCAN single point with density of states (6 atoms, 6×6×6 k-mesh, 12×12×12 k-mesh for the density of states): 15 s on 4 vCPUs (AMD EPYC).", "r²SCAN+SOC single point with density of states (6 atoms, 6×6×6 k-mesh, 12×12×12 k-mesh for the density of states): 18 s on 16 vCPUs (AMD EPYC).", "Together these used 13 vCPU-minutes."]}}